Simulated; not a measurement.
{"formula": "Ca3Pd4Sn2P2", "space_group": "P-3m1", "property": "orbital make-up of the electronic states", "method": {"name": "r²SCAN, with Löwdin's projections of the states", "program": "our DFT code", "known_error": "In our tests on 61 crystals, our DFT code and VASP agreed within 0.05 eV on a centre and 1 point on a share nine times in ten, but another choice of orbitals often changes a share by 10 to 60% of itself, and typically moves a centre by 0.1 eV, or by 0.3 for an early metal's d and 0.7 for a metal's p."}, "notes": ["Our DFT code projects the states on free atoms' orbitals, made orthogonal by Löwdin's method, and our own script averages over energy, so counts and shares are approximate.", "A shell's centre is the mean energy of the middle 80% of its filled states, over all its element's atoms, and its marks are the means around their 10% and 90% points. Its count includes its share of the bonds, so a formally empty shell has one too.", "Energies are from the Fermi level, and states are counted down to −12 eV, or −17 for Sn 5s, Sn 5p and P 3p. A shell may have gaps between its marks, so its centre is a mean and needn't be a level. Weight in a distant band can pull a mark far out, and the centre too.", "Densities of states are of both spins, and are converged to about 5%, except beside narrow peaks and in dips. Those at the Fermi level are averaged over about 0.1 eV, so beside a steep edge they take in its tail.", "The rest of the states lies in shells that aren't named, such as most elements' outer s, or in no orbital, as between the atoms. Most metals' empty p shells aren't projected on, so their neighbours' counts and shares take in part of that weight.", "The empty d shell of Ca is projected on for the shares, and not for the counts.", "The d shell of Ca is wide enough to take in part of the neighbours' states, so its weight at the Fermi level can be too high.", "These states are calculated without spin–orbit coupling, which would split Sn 5p."], "values": {"filled_shells": {"Pd 4d": {"electrons_per_atom": 9.5, "centre_eV": -3.04, "lower_mark_eV": -4.4, "upper_mark_eV": -1.5}, "Sn 5s": {"electrons_per_atom": 1.5, "centre_eV": -7.35, "lower_mark_eV": -9.8, "upper_mark_eV": -1.6}, "Sn 5p": {"electrons_per_atom": 2.7, "centre_eV": -3.12, "lower_mark_eV": null, "upper_mark_eV": -0.6}, "P 3p": {"electrons_per_atom": 4.3, "centre_eV": -2.97, "lower_mark_eV": -4.8, "upper_mark_eV": -0.7}}, "states_at_the_fermi_level_per_eV_per_atom": 0.23, "mean_states_per_eV_per_atom_in_ranges_from_the_fermi_level": {"−1.5 to 0 eV": 0.58, "−0.3 to 0 eV": 0.26, "0 to 0.3 eV": 0.22, "0 to 1.5 eV": 0.18}, "shares_at_the_fermi_level_percent": {"Pd 4d": 28, "Sn 5p": 22, "P 3p": 22, "Ca 3d": 17, "Sn 5s": 3, "the rest": 8}, "states_at_the_fermi_level_per_eV_per_atom_of_its_element": {"Ca 3d": 0.14, "Pd 4d": 0.17, "Sn 5s": 0.04, "Sn 5p": 0.28, "P 3p": 0.27}}, "structure": {"cell": {"a": 4.379, "c": 13.484}, "sites": [["Ca", "1a", 0, 0, 0], ["Ca", "2c", 0, 0, 0.2603], ["Pd", "2d", "1/3", "2/3", 0.1363], ["Pd", "2d", "1/3", "2/3", 0.6376], ["Sn", "2d", "1/3", "2/3", 0.4361], ["P", "2d", "1/3", "2/3", 0.8459]], "relaxed_in": "r²SCAN", "starting_structure": "a calculated one from the Alexandria database"}, "ground_state": {"method": "r²SCAN", "program": "our DFT code", "energy_above_hull_meV_per_atom": 88, "magnetic_order": "none"}, "notes_on_the_results": {"notes": ["Part of Sn 5p lies far down, among the s bands, which pull its lower mark down to −6.6 eV, so that isn't given as a value.", "Within 1.5 eV of the Fermi level the density of states, per eV and atom and averaged over about 0.1 eV, is highest (0.90) at −0.65 eV. Within 1.5 eV of the Fermi level it is lowest (0.15) at +0.90 eV."]}, "run_times": {"this_property": ["Our DFT code, r²SCAN single point with density of states, 2 runs (11 atoms, 243 k-points, 1,445-point k-mesh for the density of states): 12 to 30 s each on 16 vCPUs.", "Of these, the runs added for the analysis of the shells (methods run: r²SCAN) used 3.2 vCPU-minutes.", "Of these, the runs added for the analysis of the Fermi level (methods run: r²SCAN) used 8.0 vCPU-minutes.", "A calculation may also rest on runs that weren't added for it."]}}